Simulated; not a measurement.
{"material": "amorphous Si₅₀Li₂₅Sr₂₅ oxide", "nominal_atomic_percent": {"Li": 10.53, "O": 57.89, "Si": 21.05, "Sr": 10.53}, "how_its_cells_were_made": "The learned potential PET-MAD-S 1.6 cooled 6 melts of about 100 atoms (starting temperature 4000 to 4500 K) at 110 to 120 K/ps, with its pressure corrected to DFT's, to 45% of their starting temperature, and then to 300 K in a few ps. VASP, in r²SCAN+rVV10 without spin, then relaxed each glass's atoms and volume at 0 K. Springs kept the hot anions from pairing. So fast a quench leaves more disorder than a real glass has, and the composition may really crystallise or unmix.", "cell": "Number 6 of 6. One cell's values scatter about the glass's.", "atoms_in_the_cell": {"Li": 10, "O": 57, "Si": 21, "Sr": 10}, "structure": {"method": "A learned potential's quench, last relaxed in r²SCAN+rVV10 by our DFT code.", "cubic_cell_side_angstrom": 10.946, "positions_angstrom": {"Li": [[4.97, 5.16, 1.86], [4.41, 6.87, 7.96], [7.84, 5.6, 0.83], [10.41, 9.31, 8.9], [6.15, 6.02, 6.48], [3.49, 4.3, 4.6], [2.43, 3.41, 1.09], [6.05, 4.5, 3.86], [8.58, 10.93, 6.46], [1.77, 0.61, 10.74]], "O": [[2.81, 7.38, 3.91], [4.65, 7.28, 0.52], [9.87, 8.21, 7.21], [0.66, 1.75, 3.98], [6.83, 4.41, 2.12], [6.2, 2.71, 7.4], [8.37, 2.84, 0.54], [8.39, 8.92, 9.22], [5.37, 2.92, 4.8], [1.33, 0.71, 8.8], [8.16, 4.58, 9.19], [9.71, 0.09, 8.04], [0.96, 5.07, 9.27], [10.35, 2.65, 8.2], [2.08, 7.25, 0.84], [5.23, 8.29, 3.71], [2.78, 2.61, 7.7], [7.12, 1.8, 2.72], [4.64, 7.11, 5.98], [10.31, 1.35, 10.32], [1.95, 10.43, 4.01], [8.46, 10.61, 0.43], [9.44, 2.66, 3.31], [10.87, 9.89, 10.72], [6.62, 8.93, 0.22], [7.02, 4.65, 5.52], [7.65, 6.86, 7.74], [3.35, 1.77, 0.05], [5.64, 5.39, 8.3], [3.6, 0.0, 7.57], [0.65, 7.81, 9.8], [3.13, 1.85, 4.79], [1.35, 0.82, 6.28], [5.22, 0.23, 4.25], [4.94, 10.94, 1.27], [9.18, 7.58, 3.24], [1.24, 6.91, 7.47], [8.64, 0.09, 4.1], [4.23, 2.21, 2.57], [0.59, 7.63, 5.16], [6.65, 0.06, 9.44], [5.27, 8.25, 9.02], [5.8, 2.49, 0.52], [2.3, 9.7, 0.27], [1.9, 5.15, 5.03], [7.54, 9.34, 6.65], [4.65, 5.58, 3.7], [7.82, 2.18, 5.36], [10.47, 0.61, 1.9], [0.64, 3.03, 1.59], [3.02, 6.63, 9.43], [9.63, 6.0, 1.13], [0.11, 8.38, 1.66], [0.45, 6.16, 3.06], [3.55, 4.91, 0.51], [6.89, 6.48, 10.33], [10.12, 5.69, 6.23]], "Si": [[3.27, 6.44, 0.13], [4.56, 1.54, 1.1], [1.49, 6.49, 4.29], [1.07, 8.62, 0.27], [1.82, 0.9, 4.72], [4.42, 7.04, 4.36], [7.13, 5.72, 8.85], [10.69, 1.18, 8.68], [10.84, 7.06, 6.54], [10.27, 7.02, 2.17], [10.02, 0.13, 0.4], [1.41, 6.57, 9.05], [4.59, 1.67, 4.09], [8.27, 8.36, 7.66], [7.11, 2.94, 1.47], [10.84, 2.1, 2.6], [7.52, 9.92, 10.19], [6.59, 3.15, 5.93], [2.4, 1.06, 7.55], [5.83, 7.71, 10.41], [8.27, 1.63, 3.89]], "Sr": [[7.88, 2.18, 9.06], [5.16, 9.59, 6.18], [4.26, 10.34, 9.8], [3.36, 9.31, 2.43], [8.99, 5.2, 4.2], [10.55, 9.59, 3.88], [6.79, 9.91, 2.69], [0.88, 4.03, 6.98], [4.37, 3.51, 9.2], [10.26, 4.08, 10.63]]}}, "density": {"method": "The volume that VASP's r²SCAN+rVV10 gave after the learned potential's quench.", "known_error": "It was 4% from the measured density (root mean square) in 45 oxide glasses and dense films.", "g_per_cm3": 3.1}, "thermal_conductivity": {"method": "Calculated by the harmonic theory of Allen and Feldman, in r²SCAN+rVV10 without spin, by our plane-wave PAW DFT code. That relaxed the cell's atoms again at its volume, to 0.003 eV/Å, and found its force constants by perturbation theory, at 500 eV and Γ. They were interpolated to 4×4×4 wavevectors, with the long-ranged forces of the Born charges. A mode's diffusivity sums its couplings to the others by the heat flux, and we gave that sum's delta function a Gaussian's standard deviation of 1.3 meV, which is four spacings of the lower half of the modes. The modes have Bose–Einstein statistics, and the structure is frozen at every temperature. Anharmonicity, the long free paths of sound waves, any electrons' heat and a film's interfaces are left out.", "known_error": "It usually reads low, and it failed its check on films. For about 55 bulk oxide glasses at room temperature, it gave a median 0.8 of the measured value, and 0.65 to 1.1 for eight in ten. About a quarter of those were measured as diffusivities, which we multiplied by our own heat capacities. For 19 oxide and nitride films the median was 0.8 too, but that range was 0.5 to 1.6, and it predicted the changes between one laboratory's films no better than assuming none. In–Zn and In–Ga–Zn oxides read 0.45 to 0.75, and no oxide of Hf or Zr could be checked. Other temperatures are nearly unchecked, and the cold values can be much lower still, as Si₃N₄'s was at 100 K.", "at_300_k_w_per_m_k": 0.712, "along_x_y_and_z_at_300_k_w_per_m_k": [0.84, 0.606, 0.689], "by_temperature_w_per_m_k": {"100 K": 0.381, "150 K": 0.509, "200 K": 0.598, "250 K": 0.663, "300 K": 0.712, "400 K": 0.778, "500 K": 0.819, "600 K": 0.846}}, "dielectric_response": {"method": "Perturbation theory in r²SCAN+rVV10 by our DFT code, on a shifted 2×2×2 mesh, with the ions' part from the harmonic modes at Γ. One soft mode can dominate that part in a cell.", "known_error": "These weren't themselves checked against measurements. In 356 oxide cells both constants were a median 2% above those of a method in VASP, whose static constant erred by about 25% against measured oxides. That one was 1.6 to 1.8 times too high for five of nine films with much La or Zr, and only 0.4 to 0.6 of the four highest measured constants, those of Nb₂O₅, SrTa₂O₆, LaLuO₃ and a bismuth borate.", "electronic_dielectric_constant": 2.55, "static_dielectric_constant": 7.59, "mean_born_charges_e": {"Li": 1.05, "O": -1.73, "Si": 3.04, "Sr": 2.42}}, "run_times": ["r²SCAN+rVV10 relaxation, perturbation theory with a field and Allen–Feldman sums in our DFT code (98 atoms): 409 s on 16 vCPUs (AMD EPYC)."]}